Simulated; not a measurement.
{"formula": "CsLi3Pb4Cl12", "space_group": "Im-3", "property": "relaxed structure and formation energy", "method": {"name": "r²SCAN+rVV10", "program": "dft"}, "notes": ["A learned potential took the relaxation's first steps, and DFT finished it. No distortion of lower symmetry was looked for, except any that an order of spins or orbitals brings, so the crystal may be unstable against one.", "The values with spin–orbit coupling rest on a further run, with no atom moved. All the others leave it out. In our tests on four compounds of Pb, formation energies lay 0.12 eV per atom below measured enthalpies on average without the coupling, and 0.03 below with it.", "The hull is built from a list of measured and predicted phases of these elements, in the same method. Most of those were relaxed by a learned potential and then loosely by DFT, which in a few left the potential's cell as it was.", "Without spin–orbit coupling, which lowers free atoms of Tl, Pb, Bi and Po, the cohesive energy is too high.", "The formation energy is relative to bcc Cs, bcc Li, fcc Pb and Cl₂ molecules.", "Our list of phases has no other structure of this formula, so none was compared.", "Without spin–orbit coupling, the gap in r²SCAN+rVV10 of a halide of Tl or Pb is typically about 10% too narrow.", "With spin–orbit coupling a gap in r²SCAN+rVV10 is usually too narrow, so it needn't be nearer the real one than the gap without."], "values": {"formation_energy_eV_per_atom": -1.672, "energy_above_hull_meV_per_atom": 89, "cohesive_energy_eV_per_atom": 3.36, "band_gap_eV": 3.5, "gap_is_direct": false, "least_direct_gap_eV": 3.59, "density_g_per_cm3": 4.12, "volume_Å3_per_atom": 28.38, "magnetic_order": "none", "formation_energy_with_spin_orbit_eV_per_atom": -1.609, "band_gap_with_spin_orbit_eV": 2.45, "least_direct_gap_with_spin_orbit_eV": 2.45, "dimensions_of_bonding": 3, "is_polar": false, "nearest_neighbours_Å": {"Li–Cl": 2.5, "Pb–Cl": 2.87, "Cs–Cl": 3.79}, "neighbours": {"Cs": "12 Cl at 3.79 Å [CsCl₁₂ icosahedron]", "Li": "4 Cl at 2.50 Å [LiCl₄ square, angles 86 to 94°]", "Pb": "6 Cl at 2.87 Å [PbCl₆ octahedron]", "Cl": "1 Li at 2.50 Å, 2 Pb at 2.87 Å and 1 Cs at 3.79 Å"}, "lowest_mixture_of_other_formulas": [{"formula": "CsPb2Cl5", "space_group": "I4/mcm", "share_of_atoms": 0.4, "formation_energy_eV_per_atom": -1.71, "structure_is_from": "the Materials Project"}, {"formula": "LiCl", "space_group": "Fm-3m", "share_of_atoms": 0.3, "formation_energy_eV_per_atom": -2.126, "structure_is_from": "the Materials Project"}, {"formula": "PbCl2", "space_group": "Pnma", "share_of_atoms": 0.3, "formation_energy_eV_per_atom": -1.464, "structure_is_from": "the Materials Project"}], "energy_above_that_mixture_meV_per_atom": 89}, "structure": {"cell": {"a": 10.432}, "sites": [["Cs", "2a", 0, 0, 0], ["Li", "6b", 0, 0.5, 0.5], ["Pb", "8c", 0.25, 0.25, 0.25], ["Cl", "24g", 0, 0.1637, 0.3246]], "relaxed_in": "r²SCAN+rVV10", "before_relaxation": {"source": "a calculated one from the Alexandria database", "space_group": "Im-3", "cell": {"a": 10.588}, "sites": [["Cs", "2a", 0, 0, 0], ["Li", "6b", 0, 0.5, 0.5], ["Pb", "8c", 0.25, 0.25, 0.25], ["Cl", "24g", 0, 0.1636, 0.3243]]}}, "notes_on_the_results": {"notes": ["Through its 4 Cl, Li shares corners with 8 Pb. Through its 6 Cl, Pb shares corners with 6 Li and 6 Pb (Pb–Cl–Pb 131°). That count leaves out Cs.", "No moments survive from a start with parallel spins.", "The band gap is indirect, from H to Γ. The least direct gap lies at H."], "on_the_method": {"known_error": "On compounds with a large volume per atom in our tests, it missed measured formation enthalpies by 0.06 eV per atom and volumes by 1.7% on average. Its competing phases and elements may have used any of our builds. Put on one zero, their energies agreed within 0.13 meV per atom in nine of ten, but about one magnetic run in fifty ended in another state."}}, "run_times": {"relaxation_and_ground_state": ["The learned potential PET-MAD, first guess at the structure, which DFT may not use (20 atoms): 9 s on 4 vCPUs (Intel Xeon).", "r²SCAN+rVV10 single point, 3 runs (20 atoms): from 15 s (3×3×3 k-mesh) to 24 s (3×3×3 k-mesh, spin-polarised) on 4 vCPUs (Intel Xeon), summing to 62 s.", "r²SCAN+rVV10 relaxation (20 atoms, 3×3×3 k-mesh, 5 steps): 13 s on 16 vCPUs (Intel Xeon).", "r²SCAN+rVV10 single point with band energies, 2 runs (20 atoms, 3×3×3 k-mesh): 9 s (bands at 15 k-points) and 11 s (bands at 25 k-points) on 16 vCPUs (Intel Xeon).", "r²SCAN+rVV10+SOC single point with band energies, 2 runs (20 atoms, 3×3×3 k-mesh): 12 s (bands at 8 k-points) and 18 s (with a search for the band edges over many further k-points) on 16 vCPUs (Intel Xeon).", "Together these used 22 vCPU-minutes."]}}